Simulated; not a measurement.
{"formula": "Cr2MnC", "space_group": "Cmcm", "property": "magnetic moments under pressure", "method": {"name": "r²SCAN, from cells of slightly less and more volume with the shape and atoms relaxed, at 0 K", "program": "dft", "known_error": "In our tests of r²SCAN on three strongly magnetic metals, the net moment's fall with pressure was within 12% of the measured one in two of them, but three times too small in YFe₂, and in 29 crystals whose d ln m/d ln V was 1 or more, another meta-GGA found no magnetic order in half, and typically differed by a factor of two in the rest."}, "notes": ["r²SCAN can give V, Cr or Mn moments that are too large, or that the real metal lacks, and may then make it far too soft. In one test, on ten metals in which a third or more of the atoms were of those elements and had at least 1 μB, three bulk moduli were 24 to 43% below the measured ones, and the rest within 18%.", "The remaining notes are on the crystal's structure and ground state.", "r²SCAN puts the magnetic metals Cr, Fe and Co too low in energy beside many of their compounds, so one that has been made can seem unstable, most of all where that element is among its competing phases.", "r²SCAN can give a metal moments that are too large, or that the real one lacks, and can choose the wrong order."], "structure": {"cell": {"a": 2.85, "b": 8.666, "c": 6.606}, "sites": [["Cr", "8f", 0, 0.1503, 0.0631], ["Mn", "4c", 0, 0.4328, 0.25], ["C", "4c", 0, 0.7502, 0.25]], "relaxed_in": "r²SCAN", "starting_structure": "a calculated one from the Alexandria database"}, "values": {"log_moment_slope_with_log_volume": 3.16, "hydrostatic_bulk_modulus_GPa": 145}, "ground_state": {"method": "r²SCAN", "program": "dft", "energy_above_hull_meV_per_atom": 92, "magnetic_order": "antiferromagnetic"}, "notes_on_the_results": {"notes": ["With 2% less and more volume (steps of 0.02 in ln V), and the shape and atoms relaxed, in the same magnetic order, the pressure changes by +3.06 and −2.76 GPa, which is a bulk modulus of 145 GPa. Each 1% of volume changes a by 0.21%, b by 0.50% and c by 0.28%.", "The integral of the spin density's size, which is 1.59 μB per atom, changes by −6.57% when squeezed and by +6.05% when stretched, so d ln m/d ln V is 3.16."]}, "run_times": {"this_property": ["r²SCAN relaxation in a fixed cell, 6 runs (16 atoms, 600 k-points, spin-polarised): from 52 s (3 steps) to 2.6 min (4 steps) on 16 vCPUs, summing to 11 min."]}}